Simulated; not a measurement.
{"film": "amorphous Al₂O₃", "gas": "HCl", "bond": "Al–O", "reaction": "Al–O + HCl → Al–Cl + H–O", "method": "Plane-wave PAW DFT in VASP 6.6.1, at Γ, in fixed periodic cells with one molecule and no spin. The learned potential PET-MAD, with D3(BJ), proposed paths from each bond's roomiest sides, chose the bonds that DFT repeats, and chose the optimiser's steps. r²SCAN+rVV10 converged every minimum and saddle on its own forces at 400 eV, and relaxed down both sides of each saddle. Vibrations, and the energies that an outcome or a doubt quotes, are also at those settings. The other energies are single points at those structures, at 600 eV and with harder PAW datasets for most non-metals, in r²SCAN+rVV10, r²SCAN, rev-vdW-DF2 and PBE0-D3(BJ), of which the last three may prefer other structures. The top and the products were also tried as a triplet and with opposed spins, in r²SCAN+rVV10.", "cells": "The film is modelled by 6 periodic cells, with no surface, which were chosen from 8 for a low energy and a wide gap. First the learned potential PET-MAD-S 1.6 quenched them from the melt at a median of about 60 K/ps, with springs to keep hot anions from pairing. r²SCAN, in an earlier build of our DFT code, then aged each by keeping whichever of over 100 local disturbances lowered it, and r²SCAN+rVV10 relaxed it to zero stress. This record uses 3 of them, with their atoms relaxed again in VASP.", "atoms_in_a_cell": {"Al": 44, "O": 66}, "check_against_measurements": "These reactions missed our check against the literature, which is thin, and covers only H₂O and H₂ at Si–O, Ge–O, Si–Si and Si–N. With zero-point energies, r²SCAN+rVV10's lowest energies of reaction were 0.5 to 1.6 eV under four measured enthalpies, in silica, a sodium silicate and amorphous silicon, with one sign right. That mean error of 1.1 eV, or 530% of their size, misses both our first mark of 35% and the looser 0.3 eV that replaced it. Looking afterwards, we found each measured value between our lowest and typical ones, so these quickly made cells' most strained bonds are probably weaker than those that such measurements see. Only two of three measured orders were right, as H₂ came out harder to free from silicon than from its nitride. Two barriers met their mark of 25% on average, which says little: H₂'s release from silicon was 36% too high, and SiO₂'s typical barrier for H₂O matched a value that a model only extrapolates from the growth of cracks.", "known_errors": "In 14 such reactions of small molecules, all four functionals put the top too low against CCSD(T), by 0.16 to 0.23 eV on average (12 to 18%). So their agreement doesn't bound the error, and a rate may be 10³ to 10⁴ times too high at 25 °C, though tunnelling would raise the true one. Their energies of reaction were 0.03 to 0.05 eV off (4 to 8%). At 26 bonds in films, none of them a sulphide or selenide, our second DFT code agreed in r²SCAN+rVV10 to about 0.01 eV (1 to 2%). So did a 2×2×2 mesh, but for In₂O₃ and silicon's Si–Si, where it was 0.05 to 0.08 eV higher (3 to 13%). The search can miss the molecule's lowest pose near a bond, which leaves a barrier too low. The rest is by the learned potential. In a cell twice as wide, tops moved by 0.05 eV on average (3%) and products by 0.08 eV (13%), mostly down. The choice of random bonds leaves a typical value unsure by about 0.2 eV (11% of a top, and 27% of an energy of reaction), and a lowest value depends on these cells' few most strained bonds. The search is less sure in a film with a metal. In three of six such cases, twice the effort found a top or products 0.3 to 0.4 eV lower (about half the lowest values' mean size). It moved medians by up to 0.4 eV (45% of their mean size) for H₂O, and by up to 1.9 eV (160%) for HBr in Al₂O₃, so a large molecule's typical values in a dense film mean little.", "definitions": "The molecule H–Y splits across one of the film's bonds M–X, to give M–Y and X–H. Here M is Al, X is O, and Y is the molecule's Cl. At a metal, Y usually ends among several cations, of which M is only one and needn't be the nearest, so a film's different bonds can give much the same products. Energies over the free gas include the strain of making room in a cell of fixed volume, which a surface would spare, and which can outweigh the bonds' own energies in a dense film or for a large molecule. The molecule reacts alone, inside the film. A second molecule, a surface, a charge or a radical can lower the barrier greatly. Other reactions, as where H goes to an atom that isn't bonded to M, weren't searched, and may be easier or end lower. These products too may lie lower once they have moved further apart. The top is the path's highest saddle, and the barrier counts from the lowest minimum found before it, which is usually the intact molecule near the bond or bound to M. Its way through the film to that minimum isn't included, and may be the slower step. The potential also proposed other forms of the molecule and of the products near the path's two ends, and the ways between those and the path weren't followed. The energy of reaction is that of the products' lowest form found. Where the film relaxed lower once the gas was taken away, energies count from that. Rates are for one bond, by harmonic transition-state theory, with no tunnelling or back reaction. Only the molecule, M, X and X's own H vibrate, none more softly than 60 cm⁻¹. A prefactor goes with the barrier as given, and so holds the zero-point term. The rate at 1 bar is the rate once there times the chance that a molecule is there, in equilibrium with an ideal gas, and free energies have each gas at 1 bar. The film needn't last at these temperatures.", "search": "The cells have 610 such bonds. The potential searched 24 at random, and 24 more whose tops or products were their cell's lowest in a quicker look at the rest. At the random ones it found the molecule falling apart once it was put there at 8, products that didn't last at 8, the molecule splitting at another bond first at 4, a saddle at 2 and no path at 2. Those counts aren't DFT's.", "summary_eV": {"the lowest top over the free gas": {"note": "Of the 6 bonds studied, the molecule falls apart with no barrier once it's put there at 5 and splits at another bond first at 1. The lowest start with no barrier lies about 0.4 eV over the free gas, in r²SCAN+rVV10. By the potential, the molecule splits at another bond first at 4 of 24 random bonds, so it may have easier ways to react."}, "the barrier at the bond with the lowest top": {"note": "Of the 6 bonds studied, the molecule falls apart with no barrier once it's put there at 5 and splits at another bond first at 1. By the potential, the molecule splits at another bond first at 4 of 24 random bonds, so it may have easier ways to react."}, "the lowest energy of reaction": {"r²SCAN+rVV10": -0.48, "r²SCAN": -0.11, "rev-vdW-DF2": -0.31, "PBE0-D3(BJ)": -0.59, "note": "M and X stay bonded."}, "a typical top over the free gas": {"note": "Of the 3 typical bonds studied, the molecule falls apart with no barrier once it's put there at 3."}, "a typical barrier": {"note": "None is given at a metal, where it would mostly measure dragging a bound molecule from another cation to a crowded bond."}, "a typical energy of reaction": {"r²SCAN+rVV10": 2.62, "r²SCAN": 2.96, "rev-vdW-DF2": 2.88, "PBE0-D3(BJ)": 2.37, "note": "It's over 3 bonds. The potential found a path of this reaction's own at only 10 of 24 random bonds. M and X stay bonded at 2 of them."}}, "methods_agree_on": {"the sign of the lowest energy of reaction": true, "the sign of a typical energy of reaction": true, "the order of their energies of reaction": false}, "bonds": [{"cell": 2, "atoms_M_and_X": [38, 97], "chosen_for": "being typical", "outcome": "Once put beside the bond, the molecule falls apart with no barrier. It was let go from a structure that the potential had relaxed with the molecule held together, which is no minimum, and which r²SCAN+rVV10 at 400 eV puts about 3.6 eV over the free gas.", "over_the_free_gas_and_the_bare_film_eV": {"products": {"r²SCAN+rVV10": 2.14, "r²SCAN": 2.5, "rev-vdW-DF2": 2.37, "PBE0-D3(BJ)": 1.89}}, "r²SCAN+rVV10": {"zero-point_energies_to_add_eV": {"products": 0.18}, "bare_film": {"M's_neighbours_Å": "O 1.74, O 1.79, O 1.82, O 1.83", "X's_neighbours_Å": "Al 1.79, Al 1.80, Al 1.89", "angles_at_X_from_M_degrees": [125, 134], "distances_Å": {"M–X": 1.79}, "Bader_charges": {"M": 2.49, "X": -1.67}, "gap_at_Γ_eV": {"r²SCAN+rVV10": 4.36, "PBE0-D3(BJ)": 6.29}}, "products": {"distances_Å": {"M–X": 2.33, "M–Y": 2.24, "Y–H": 2.43, "X–H": 0.99}, "Bader_charges": {"M": 2.48, "X": -1.54, "Y": -0.84, "H": 0.65}, "Y's_neighbours_Å": "Al 2.24, Al 2.28, Al 2.53", "other_bonds_changed": {"made": {"Al–O": 3, "Al–Cl(Y)": 2}, "parted": {"Al–O": 3}}, "gap_at_Γ_eV": {"r²SCAN+rVV10": 4.31, "PBE0-D3(BJ)": 6.16}}, "atoms_about_M_in_the_products_Å": "Al(M) 0.00 0.00 0.00; O -0.79 0.92 -1.21; O -0.64 -1.38 0.93; O 0.23 1.36 1.33; Cl(Y) 2.12 -0.28 0.66; O(X) 0.65 -1.73 -1.41; H(H) 1.60 -1.80 -1.15; Al -0.28 0.33 2.74; O 0.89 -0.93 2.99; Al 2.03 2.14 1.38; O 2.75 0.83 -1.77; O -0.52 -0.56 -3.52; Al -0.17 -3.40 -1.28; Al 3.74 -0.40 -0.95; Al 0.59 -1.90 -3.35; O 2.12 -2.91 1.55; O 3.35 -2.19 -0.81; O 3.60 1.93 0.58; O 2.37 -1.32 -3.50; O 1.10 -4.37 -0.64; O -0.29 -3.44 -2.99; Al 2.73 -3.82 -0.08; O 4.23 -1.06 2.25", "rates": {"25 °C": {"free_energy_of_reaction_eV": 2.78}, "400 °C": {"free_energy_of_reaction_eV": 3.4}, "900 °C": {"free_energy_of_reaction_eV": 4.22}}}}, {"cell": 2, "atoms_M_and_X": [43, 55], "chosen_for": "being typical", "outcome": "Once put beside the bond, the molecule falls apart with no barrier. It was let go from a structure that the potential had relaxed with the molecule held together, which is no minimum, and which r²SCAN+rVV10 at 400 eV puts about 4.6 eV over the free gas. The products' lowest form is 0.30 eV under the path's own end. M and X stay bonded in the products.", "over_the_free_gas_and_the_bare_film_eV": {"products": {"r²SCAN+rVV10": 3.58, "r²SCAN": 3.95, "rev-vdW-DF2": 3.66, "PBE0-D3(BJ)": 3.36}}, "r²SCAN+rVV10": {"zero-point_energies_to_add_eV": {"products": 0.17}, "bare_film": {"M's_neighbours_Å": "O 1.82, O 1.82, O 1.83, O 1.89, O 1.89", "X's_neighbours_Å": "Al 1.71, Al 1.83, Al 1.86", "angles_at_X_from_M_degrees": [98, 107], "distances_Å": {"M–X": 1.83}, "Bader_charges": {"M": 2.5, "X": -1.67}, "gap_at_Γ_eV": {"r²SCAN+rVV10": 4.36, "PBE0-D3(BJ)": 6.29}}, "products": {"distances_Å": {"M–X": 1.98, "M–Y": 2.48, "Y–H": 3.81, "X–H": 0.97}, "Bader_charges": {"M": 2.51, "X": -1.53, "Y": -0.86, "H": 0.64}, "Y's_neighbours_Å": "Al 2.21, Al 2.48, Al 2.56, Al 2.82", "other_bonds_changed": {"made": {"Al–Cl(Y)": 2}, "parted": {"Al–O": 2}}, "gap_at_Γ_eV": {"r²SCAN+rVV10": 4.08, "PBE0-D3(BJ)": 5.88}}, "atoms_about_M_in_the_products_Å": "Al(M) 0.00 0.00 0.00; O 1.71 -0.14 0.55; O -0.79 0.57 1.53; O 0.54 1.69 -0.52; O -0.71 -1.68 0.39; O(X) -0.11 -0.70 -1.84; Cl(Y) -2.43 0.22 -0.45; H(H) 0.69 -1.18 -2.12; Al 2.01 1.66 0.79; Al -1.87 -0.98 1.75; Al -1.23 -2.45 -1.11; Al -0.38 0.62 -3.07; O -1.61 1.63 -2.37; O 3.04 -1.83 -1.13; O 0.04 -3.35 -2.14; O 1.71 -0.43 -3.70; O -3.50 -1.75 1.26; Al 3.16 -0.82 -2.60; Al -4.39 0.73 -1.34; O -3.84 0.20 -2.95; O -4.73 0.97 0.49; Al -4.82 -0.81 0.62; Al 0.42 -3.48 -3.89; O -5.06 -0.93 -1.14", "rates": {"25 °C": {"free_energy_of_reaction_eV": 4.21}, "400 °C": {"free_energy_of_reaction_eV": 4.83}, "900 °C": {"free_energy_of_reaction_eV": 5.62}}}}, {"cell": 3, "atoms_M_and_X": [12, 78], "chosen_for": "being typical", "outcome": "Once put beside the bond, the molecule falls apart with no barrier. It was let go from a structure that the potential had relaxed with the molecule held together, which is no minimum, and which r²SCAN+rVV10 at 400 eV puts about 4.3 eV over the free gas. The products' lowest form is 0.99 eV under the path's own end. M and X stay bonded in the products.", "over_the_free_gas_and_the_bare_film_eV": {"products": {"r²SCAN+rVV10": 2.12, "r²SCAN": 2.44, "rev-vdW-DF2": 2.6, "PBE0-D3(BJ)": 1.84}}, "r²SCAN+rVV10": {"zero-point_energies_to_add_eV": {"products": 0.2}, "film_relaxed_lower_by_eV": 0.23, "bare_film": {"M's_neighbours_Å": "O 1.77, O 1.85, O 1.87, O 1.92, O 1.92", "X's_neighbours_Å": "Al 1.77, Al 1.89, Al 1.91", "angles_at_X_from_M_degrees": [130, 134], "distances_Å": {"M–X": 1.77}, "Bader_charges": {"M": 2.51, "X": -1.66}, "gap_at_Γ_eV": {"r²SCAN+rVV10": 4.56, "PBE0-D3(BJ)": 6.45}}, "products": {"distances_Å": {"M–X": 1.77, "M–Y": 2.3, "Y–H": 3.4, "X–H": 0.98}, "Bader_charges": {"M": 2.5, "X": -1.51, "Y": -0.86, "H": 0.65}, "Y's_neighbours_Å": "Al 2.26, Al 2.30, Al 2.31", "other_bonds_changed": {"made": {"Al–O": 6, "Al–Cl(Y)": 2}, "parted": {"Al(M)–O": 1, "Al–O(X)": 1, "Al–O": 2}}, "gap_at_Γ_eV": {"r²SCAN+rVV10": 3.85, "PBE0-D3(BJ)": 5.71}}, "atoms_about_M_in_the_products_Å": "Al(M) 0.00 0.00 0.00; O(X) 0.33 1.16 -1.29; O 0.32 0.90 1.49; O -1.76 0.29 0.14; O 1.34 -1.23 0.31; H(H) -0.01 2.05 -1.04; Cl(Y) -0.55 -1.20 -1.89; Al -2.52 -0.49 1.47; Al -0.14 2.60 1.43; Al 1.74 1.25 -2.46; O 2.87 -0.05 -1.92; O -0.21 3.48 -0.12; O 2.31 2.53 -1.15; O -0.75 -3.56 -0.58; O 0.58 0.68 -3.79; O -2.95 2.44 -0.97; Al -1.65 -3.16 -2.03; Al -0.63 -0.66 -4.14; Al -2.11 3.74 0.05; Al 1.36 4.04 -0.97; O 0.55 4.00 -2.61; O -1.55 -2.32 -3.96", "rates": {"25 °C": {"free_energy_of_reaction_eV": 2.78}, "400 °C": {"free_energy_of_reaction_eV": 3.41}, "900 °C": {"free_energy_of_reaction_eV": 4.24}}}}, {"cell": 3, "atoms_M_and_X": [37, 101], "chosen_for": "a low top", "outcome": "Once put beside the bond, the molecule falls apart with no barrier. It was let go from a structure that the potential had relaxed with the molecule held together, which is no minimum, and which r²SCAN+rVV10 at 400 eV puts about 0.5 eV over the free gas. M and X stay bonded in the products.", "over_the_free_gas_and_the_bare_film_eV": {"products": {"r²SCAN+rVV10": -0.43, "r²SCAN": -0.07, "rev-vdW-DF2": -0.21, "PBE0-D3(BJ)": -0.55}}, "r²SCAN+rVV10": {"zero-point_energies_to_add_eV": {"products": 0.15}, "bare_film": {"M's_neighbours_Å": "O 1.81, O 1.83, O 1.83, O 1.88, O 2.08", "X's_neighbours_Å": "Al 1.79, Al 1.81, Al 1.88", "angles_at_X_from_M_degrees": [94, 131], "distances_Å": {"M–X": 1.88}, "Bader_charges": {"M": 2.51, "X": -1.67}, "gap_at_Γ_eV": {"r²SCAN+rVV10": 4.31, "PBE0-D3(BJ)": 6.23}}, "products": {"distances_Å": {"M–X": 2.28, "M–Y": 2.51, "Y–H": 2.3, "X–H": 0.98}, "Bader_charges": {"M": 2.51, "X": -1.53, "Y": -0.84, "H": 0.65}, "Y's_neighbours_Å": "Al 2.51, Al 2.59, Al 2.72", "other_bonds_changed": {"made": {"Al–Cl(Y)": 1, "Al–O": 1}}, "gap_at_Γ_eV": {"r²SCAN+rVV10": 4.33, "PBE0-D3(BJ)": 6.23}}, "atoms_about_M_in_the_products_Å": "Al(M) 0.00 0.00 0.00; O -0.72 0.05 -1.65; O -1.42 -0.57 0.97; O 0.91 -1.60 0.01; O 1.50 1.05 -0.72; O(X) 1.05 0.94 1.79; Cl(Y) -1.02 2.29 0.17; H(H) 0.54 1.78 1.78; Al 2.58 0.96 0.65; Al -2.27 0.97 -1.68; O 3.17 -0.57 1.23; O -3.39 0.82 -0.32; O 0.10 -1.19 3.31; Al 1.08 0.21 3.52; O 0.97 4.04 -1.14; O 2.76 -0.11 3.80; O -0.73 3.51 3.11; O 0.36 1.49 4.50; Al -2.26 3.61 2.19; O 2.17 3.78 2.92; O -2.27 4.82 0.88", "rates": {"25 °C": {"free_energy_of_reaction_eV": 0.16}, "400 °C": {"free_energy_of_reaction_eV": 0.75}, "900 °C": {"free_energy_of_reaction_eV": 1.5}}}}, {"cell": 3, "atoms_M_and_X": [41, 69], "chosen_for": "a low top", "outcome": "The intact molecule has a shallow minimum there, from which a scan found no hump of over 0.06 eV. M and X stay bonded in the products.", "over_the_free_gas_and_the_bare_film_eV": {"before the top": {"r²SCAN+rVV10": 0.45, "r²SCAN": 0.81, "rev-vdW-DF2": 0.61, "PBE0-D3(BJ)": 0.37}, "products": {"r²SCAN+rVV10": -0.2, "r²SCAN": 0.17, "rev-vdW-DF2": -0.01, "PBE0-D3(BJ)": -0.3}}, "r²SCAN+rVV10": {"zero-point_energies_to_add_eV": {"before the top": 0.07, "products": 0.15}, "bare_film": {"M's_neighbours_Å": "O 1.76, O 1.77, O 1.77, O 1.77", "X's_neighbours_Å": "Al 1.77, Al 1.80, Al 2.00", "angles_at_X_from_M_degrees": [91, 138], "distances_Å": {"M–X": 1.77}, "Bader_charges": {"M": 2.49, "X": -1.66}, "gap_at_Γ_eV": {"r²SCAN+rVV10": 4.31, "PBE0-D3(BJ)": 6.23}}, "before the top": {"distances_Å": {"M–X": 1.81, "M–Y": 2.72, "Y–H": 1.35, "X–H": 1.68}, "Bader_charges": {"M": 2.49, "X": -1.62, "Y": -0.48, "H": 0.39}, "Y's_neighbours_Å": "H 1.35, Al 2.69, Al 2.72", "other_bonds_changed": {"made": {"Al–Cl(Y)": 1}}, "gap_at_Γ_eV": {"r²SCAN+rVV10": 4.39, "PBE0-D3(BJ)": 6.29}}, "products": {"distances_Å": {"M–X": 1.85, "M–Y": 2.56, "Y–H": 2.32, "X–H": 0.98}, "Bader_charges": {"M": 2.5, "X": -1.51, "Y": -0.84, "H": 0.62}, "Y's_neighbours_Å": "Al 2.56, Al 2.58, Al 2.64", "other_bonds_changed": {"made": {"Al–Cl(Y)": 2, "Al–O": 1}}, "gap_at_Γ_eV": {"r²SCAN+rVV10": 4.46, "PBE0-D3(BJ)": 6.34}}, "atoms_about_M_in_the_products_Å": "Al(M) 0.00 0.00 0.00; O -0.09 1.23 -1.26; O 1.43 -0.19 1.06; O -1.10 0.97 1.03; O(X) -0.52 -1.71 0.48; H(H) 0.10 -2.26 -0.04; Cl(Y) 1.14 -1.31 -1.88; Al 1.13 -1.39 2.40; Al -1.53 -2.53 1.82; O -1.81 -1.12 2.83; O -0.01 -2.83 2.76; O -1.15 -2.91 -2.46; O -2.56 -3.08 -0.49; Al -1.08 -4.06 -1.03; O 0.76 -4.21 -1.09; O 3.09 0.33 -3.28; Al -0.01 -2.72 -3.80; Al 2.28 -3.63 -1.96; O -0.77 -4.68 0.73; O 1.55 -3.59 -3.67", "rates": {"25 °C": {"free_energy_of_reaction_eV": 0.4}, "400 °C": {"free_energy_of_reaction_eV": 0.99}, "900 °C": {"free_energy_of_reaction_eV": 1.74}}}}, {"cell": 3, "atoms_M_and_X": [41, 102], "chosen_for": "low products", "outcome": "By the potential, the molecule splits at another bond first, so only these products are given, as DFT relaxed them from the potential's. M and X stay bonded in the products.", "over_the_free_gas_and_the_bare_film_eV": {"products": {"r²SCAN+rVV10": -0.48, "r²SCAN": -0.11, "rev-vdW-DF2": -0.31, "PBE0-D3(BJ)": -0.59}}, "r²SCAN+rVV10": {"zero-point_energies_to_add_eV": {"products": 0.14}, "bare_film": {"M's_neighbours_Å": "O 1.76, O 1.77, O 1.77, O 1.77", "X's_neighbours_Å": "Al 1.74, Al 1.76, Al 1.87", "angles_at_X_from_M_degrees": [97, 128], "distances_Å": {"M–X": 1.76}, "Bader_charges": {"M": 2.49, "X": -1.66}, "gap_at_Γ_eV": {"r²SCAN+rVV10": 4.31, "PBE0-D3(BJ)": 6.23}}, "products": {"distances_Å": {"M–X": 2.23, "M–Y": 2.48, "Y–H": 4.15, "X–H": 0.98}, "Bader_charges": {"M": 2.51, "X": -1.52, "Y": -0.84, "H": 0.65}, "Y's_neighbours_Å": "Al 2.48, Al 2.59, Al 2.68", "other_bonds_changed": {"made": {"Al–Cl(Y)": 2, "Al–O": 1, "Al(M)–O": 1}}, "gap_at_Γ_eV": {"r²SCAN+rVV10": 4.42, "PBE0-D3(BJ)": 6.28}}, "atoms_about_M_in_the_products_Å": "Al(M) 0.00 0.00 0.00; O 0.37 1.45 -0.99; O 0.02 -1.48 1.02; O -0.79 1.12 1.24; O -1.45 -0.16 -1.43; O(X) 1.71 0.31 1.40; Cl(Y) 1.56 -1.12 -1.57; H(H) 1.23 0.88 2.05; Al -0.70 1.20 -2.38; Al 1.27 -1.35 2.46; O 2.90 1.87 -0.49; O -0.74 -2.70 -2.15; Al 3.25 1.19 1.08; O 1.07 -0.23 3.84; O -1.01 1.40 3.90; Al 0.37 -2.52 -3.52; O 2.96 -1.95 2.51; O 3.66 -2.77 -0.24; O 3.49 0.52 -3.09; Al 2.69 -3.45 -1.71; O 3.30 2.47 2.28; O 1.94 -3.38 -3.42", "rates": {"25 °C": {"free_energy_of_reaction_eV": 0.09}, "400 °C": {"free_energy_of_reaction_eV": 0.66}, "900 °C": {"free_energy_of_reaction_eV": 1.39}}}}], "run_times": ["r²SCAN+rVV10 relaxation of the film alone, in VASP, 3 runs (110 atoms): 119 to 205 s each on 16 vCPUs (AMD EPYC, Intel Xeon).", "a search for the reaction's paths with the learned potential PET-MAD and D3(BJ), 3 runs (112 atoms): 8,788 to 9,930 s each on 8 vCPUs (AMD EPYC).", "r²SCAN+rVV10 search for the saddle and its two sides, in VASP, with the learned potential PET-MAD choosing the steps, 5 runs (112 atoms): 256 to 653 s each on 16 vCPUs (AMD EPYC, Intel Xeon).", "r²SCAN+rVV10 relaxation of the products, in VASP, with the learned potential PET-MAD choosing the steps, 6 runs (112 atoms): 123 to 230 s each on 16 vCPUs (AMD EPYC, Intel Xeon).", "single points in r²SCAN+rVV10, then rev-vdW-DF2, then r²SCAN, then PBE0-D3(BJ), in VASP, 11 runs (2 to 112 atoms): 176 to 1,533 s each on 16 vCPUs (AMD EPYC, Intel Xeon).", "r²SCAN+rVV10 vibrations of the reacting atoms, by finite differences, in VASP, 13 runs (110 to 112 atoms): 358 to 1,095 s each on 16 vCPUs (AMD EPYC, Intel Xeon).", "r²SCAN+rVV10 single points with no spin, opposed spins and as a triplet, in VASP, 6 runs (112 atoms): 425 to 754 s each on 16 vCPUs (AMD EPYC).", "r²SCAN+rVV10 relaxation of the film once the gas is taken out, in VASP, with the learned potential PET-MAD choosing the steps, 6 runs (110 atoms): 192 to 681 s each on 16 vCPUs (AMD EPYC, Intel Xeon).", "r²SCAN+rVV10 relaxation and vibrations of the free gas, in VASP (2 atoms): 303 s on 16 vCPUs (Intel Xeon)."]}